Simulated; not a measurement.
{"formula": "Sr3Cu2As4", "space_group": "C2/m", "property": "electric field gradients and quadrupole couplings", "method": {"name": "r²SCAN", "program": "dft", "known_error": "In our tests on 74 crystals, 83 quadrupole couplings of various elements lay typically 10% from the measured ones, and within 25% four times in five, though small ones can be far off."}, "notes": ["The gradients are for atoms at rest. Vzz is the tensor's principal value of largest size. A coupling is the size of eQVzz/h, for the isotope's tabulated quadrupole moment Q (Stone, IAEA, INDC(NDS)-0833, 2021). A site's number counts its element's sites in the structure's order."], "caution": "Some of these results are doubtful; see the notes after them.", "values": {"sites": {"Sr1": {"Vzz_1e21_V_per_m2": -6.34, "asymmetry": 0.22, "isotope": "87Sr", "quadrupole_coupling_size_MHz": 46.8, "highest_NQR_line_MHz": 7.77}, "Sr2": {"Vzz_1e21_V_per_m2": -2.39, "asymmetry": 0.73, "isotope": "87Sr", "quadrupole_coupling_size_MHz": 17.7, "highest_NQR_line_MHz": 2.81}, "Cu": {"Vzz_1e21_V_per_m2": -5.68, "asymmetry": 0.91, "Vzz_axis": "along b", "isotope": "63Cu", "quadrupole_coupling_size_MHz": 30.2, "highest_NQR_line_MHz": 17.1}, "As1": {"Vzz_1e21_V_per_m2": -7.76, "asymmetry": 0.4, "isotope": "75As", "quadrupole_coupling_size_MHz": 58.4, "highest_NQR_line_MHz": 30.0}, "As2": {"Vzz_1e21_V_per_m2": -25.2, "asymmetry": 0.88, "isotope": "75As", "quadrupole_coupling_size_MHz": 190, "highest_NQR_line_MHz": 106}}}, "structure": {"cell": {"a": 11.717, "b": 4.253, "c": 8.829, "beta": 102.44}, "sites": [["Sr", "2a", 0, 0, 0], ["Sr", "4i", 0.3562, 0, 0.34], ["Cu", "4i", 0.3713, 0, 0.7253], ["As", "4i", 0.0831, 0, 0.3623], ["As", "4i", 0.2833, 0, 0.9416]], "relaxed_in": "r²SCAN", "starting_structure": "a calculated one from the Alexandria database"}, "ground_state": {"method": "r²SCAN", "program": "dft", "energy_above_hull_meV_per_atom": 45, "magnetic_order": "none"}, "notes_on_the_results": {"notes": ["By Löwdin's projections, Cu's d orbitals hold 9.73 electrons, and dxy + dx²−y² − (dxz + dyz)/2 − dz² is +0.06, with z along the axis of Vzz. These counts move charge from anions to cations, so they compare only between sites with like neighbours, and to about 0.03 electron. A positive imbalance makes Vzz more positive, but uneven p orbitals, which aren't counted, often outweigh it.", "At Sr1, Sr2, As1 and As2, a coarser mesh of k-points may change the gradient by up to a quarter, or by 0.04 × 10²¹ V/m² where it is small.", "Where the asymmetry is near 1, Vzz's sign and axis say little.", "The remaining notes are on the crystal's structure and ground state.", "The ground state's bands, in r²SCAN, touch or overlap only slightly, and that functional can close a real gap."]}, "run_times": {"this_property": ["r²SCAN single point with electric field gradients, 2 runs (9 atoms): 23 s (960 k-points) and 43 s (1,920 k-points) on 16 vCPUs (AMD EPYC).", "r²SCAN single point (9 atoms, 480 k-points): 18 s on 16 vCPUs (AMD EPYC).", "Together these used 22 vCPU-minutes."]}}